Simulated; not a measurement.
{"formula": "Rb2IrBr2Cl4", "space_group": "I4/mmm", "property": "electric field gradients and quadrupole couplings", "method": {"name": "r²SCAN+rVV10", "program": "dft", "known_error": "These runs use the DFT code's usual PAW data, as the ground state did."}, "notes": ["The gradients are for atoms at rest. Vzz is the tensor's principal value of largest size. A coupling is the size of eQVzz/h, for the isotope's tabulated quadrupole moment Q (Stone, IAEA, INDC(NDS)-0833, 2021).", "Spin–orbit coupling is left out, which can move the gradients at and beside Ir. In our tests it moved some heavy elements' by next to nothing, and Bi's in Bi₂Se₃ by over half.", "The gradients are those of the magnetic state, whose order, uneven filling of the orbitals or slight distortion can give a site a gradient or an asymmetry that the structure's symmetry forbids. Where it makes a site's atoms differ, the largest is given. An NQR line leaves out the hyperfine field of that order, which would split it.", "The gradient at Ir depends on how its open d shell is filled, which spin–orbit coupling, left out here, can change. In our tests on four salts of Fe with nearly degenerate d orbitals, the splittings were mostly 1.6 to 3 times too large.", "The remaining notes are on the crystal's structure and ground state.", "Without a U, r²SCAN+rVV10 can turn an insulating oxide or halide with moments into a metal.", "The magnetic orders were compared without spin–orbit coupling, which is strong on Ir, and can change which is lowest.", "r²SCAN+rVV10 can give a metal moments that are too large, or that the real one lacks, and can choose the wrong order."], "caution": "Some of these results are doubtful; see the notes after them.", "structure": {"cell": {"a": 7.179, "c": 9.563}, "sites": [["Rb", "4d", 0, 0.5, 0.25], ["Ir", "2a", 0, 0, 0], ["Br", "4e", 0, 0, 0.2571], ["Cl", "8h", 0.2304, 0.2304, 0]], "relaxed_in": "r²SCAN+rVV10", "starting_structure": "a calculated one, made by putting other elements into a structure from the Materials Project or the Crystallography Open Database and relaxing it with the learned potential PET-OMat"}, "values": {"sites": {"Rb": {"Vzz_1e21_V_per_m2": -0.07, "asymmetry": 0.0, "isotope": "87Rb", "quadrupole_coupling_size_MHz": 0.23, "highest_NQR_line_MHz": 0.115}, "Ir": {"Vzz_1e21_V_per_m2": 17.1, "asymmetry": 0.0, "Vzz_axis": "along c (towards a neighbouring Br)", "isotope": "191Ir", "quadrupole_coupling_size_MHz": 337, "highest_NQR_line_MHz": 168}, "Br": {"Vzz_1e21_V_per_m2": 41.2, "asymmetry": 0.0, "isotope": "79Br", "quadrupole_coupling_size_MHz": 308, "highest_NQR_line_MHz": 154}, "Cl": {"Vzz_1e21_V_per_m2": 20.5, "asymmetry": 0.12, "isotope": "35Cl", "quadrupole_coupling_size_MHz": 40.6, "highest_NQR_line_MHz": 20.3}}}, "ground_state": {"method": "r²SCAN+rVV10", "program": "dft", "energy_above_hull_meV_per_atom": 3, "magnetic_order": "ferromagnetic"}, "notes_on_the_results": {"notes": ["By Löwdin's projections in the DFT code, Ir's d orbitals hold 7.48 electrons, and dxy + dx²−y² − (dxz + dyz)/2 − dz² is +0.13, with z along the axis of Vzz. These counts move charge from anions to cations, so they compare only between sites with like neighbours, and to about 0.03 electron. A positive imbalance makes Vzz more positive, but uneven p orbitals, which aren't counted, often outweigh it.", "The gradient at Ir is less sure than the known error says.", "At Rb, Br and Cl, a coarser mesh of k-points may change the gradient by up to a quarter, or by 0.04 × 10²¹ V/m² where it is small.", "The remaining notes are on the crystal's structure and ground state.", "The crystal's relaxation began in space group Fmmm with 9 atoms in the primitive cell, and ended within 0.03 Å of the higher symmetry of space group I4/mmm."]}, "run_times": {"this_property": ["r²SCAN+rVV10 single point with electric field gradients (9 atoms, 12×12×12 k-mesh, spin-polarised): 92 s on 16 vCPUs (Intel Xeon).", "r²SCAN+rVV10 single point with electric field gradients on a coarser k-mesh as a check (9 atoms, 9×9×9 k-mesh, spin-polarised): 2.2 min on 4 vCPUs (Intel Xeon).", "r²SCAN+rVV10 single point (9 atoms, 384 k-points, spin-polarised): 23 s on 16 vCPUs (AMD EPYC).", "Together these used 40 vCPU-minutes."]}}